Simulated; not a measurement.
{"formula": "RhCu5Zn6", "space_group": "Cmmm", "property": "relaxed structure and formation energy", "method": {"name": "r²SCAN", "program": "dft", "known_error": "On alloys and other crystals with few anions or none in our tests, it missed measured formation enthalpies by 0.05 eV per atom and volumes by 1.5% on average. Its competing phases and elements may have used any of our builds. Put on one zero, their energies agreed within 0.13 meV per atom in nine of ten, but about one magnetic run in fifty ended in another state."}, "notes": ["A learned potential took the relaxation's first steps, and DFT finished it. No distortion of lower symmetry was looked for, except any that an order of spins or orbitals brings, so the crystal may be unstable against one.", "The hull is built from a list of measured and predicted phases of these elements, in the same method. Most of those were relaxed by a learned potential and then loosely by DFT, which in a few left the potential's cell as it was.", "In our tests the cohesive energies of 22 transition metals missed by 0.4 eV per atom on average, and a compound carries its elements' errors in proportion.", "The states at the Fermi level are averaged over about 0.1 eV.", "A label such as Cu1 counts that element's sites, in the structure's order.", "The formation energy is relative to fcc Rh, fcc Cu and hcp Zn.", "Our list of phases has no other structure of this formula, so none was compared."], "values": {"formation_energy_eV_per_atom": -0.166, "energy_above_hull_meV_per_atom": 28, "cohesive_energy_eV_per_atom": 2.98, "band_gap_eV": 0.0, "states_at_fermi_level_per_eV_per_atom": 0.31, "unenhanced_sommerfeld_coefficient_mJ_per_K2_per_mol_of_atoms": 0.73, "density_g_per_cm3": 8.9, "volume_Å3_per_atom": 12.65, "magnetic_order": "none", "dimensions_of_bonding": 3, "is_polar": false, "nearest_neighbours_Å": {"Cu–Zn": 2.56, "Rh–Zn": 2.59}, "neighbours": {"Rh": "8 Zn (4 at 2.59 and 4 at 2.60 Å) and 4 Cu at 2.72 Å [cuboctahedron]", "Cu1": "8 Zn (4 at 2.56 and 4 at 2.58 Å) and 4 Cu at 2.71 Å [cuboctahedron]", "Cu2": "8 Zn (2 at 2.57, 4 at 2.58 and 2 at 2.65 Å), 2 Cu at 2.62 Å and 2 Rh at 2.72 Å [cuboctahedron]", "Cu3": "8 Zn (6 at 2.57 and 2 at 2.61 Å) and 4 Cu (2 at 2.64 and 2 at 2.71 Å) [cuboctahedron]", "Zn1": "6 Cu (2 at 2.56, 2 at 2.61 and 2 at 2.65 Å), 2 Rh at 2.59 Å and 4 Zn at 2.68 Å [cuboctahedron]", "Zn2": "7 Cu (4 at 2.57 and 3 at 2.58 Å), 1 Rh at 2.60 Å and 4 Zn (2 at 2.68 and 2 at 2.70 Å) [cuboctahedron]"}, "shortest_distances_of_other_pairs_Å": {"Rh–Rh": 3.77}, "lowest_mixture_of_other_formulas": [{"formula": "Cu5Zn8", "space_group": "I-43m", "share_of_atoms": 0.456, "formation_energy_eV_per_atom": -0.126, "structure_is_from": "the Materials Project"}, {"formula": "RhCuZn2", "space_group": "P4/mmm", "share_of_atoms": 0.333, "formation_energy_eV_per_atom": -0.36, "structure_is_from": "OQMD"}, {"formula": "Cu3Zn", "space_group": "Pm-3m", "share_of_atoms": 0.21, "formation_energy_eV_per_atom": -0.076, "structure_is_by_analogy": true}], "energy_above_that_mixture_meV_per_atom": 28}, "structure": {"cell": {"a": 3.773, "b": 11.481, "c": 7.007}, "sites": [["Rh", "2a", 0, 0, 0], ["Cu", "2d", 0, 0, 0.5], ["Cu", "4i", 0, 0.329, 0], ["Cu", "4j", 0, 0.3302, 0.5], ["Zn", "4l", 0, 0.5, 0.2532], ["Zn", "8n", 0, 0.166, 0.2515]], "relaxed_in": "r²SCAN", "before_relaxation": {"source": "a calculated one from the Alexandria database", "space_group": "Cmmm", "cell": {"a": 3.818, "b": 11.583, "c": 7.183}, "sites": [["Rh", "2a", 0, 0, 0], ["Cu", "2d", 0, 0, 0.5], ["Cu", "4i", 0, 0.3293, 0], ["Cu", "4j", 0, 0.3305, 0.5], ["Zn", "4l", 0, 0.5, 0.2524], ["Zn", "8n", 0, 0.166, 0.2511]]}}, "notes_on_the_results": {"notes": ["No lower state came from starting with parallel or opposed spins."]}, "run_times": {"relaxation_and_ground_state": ["The learned potential PET-MAD, first guess at the structure, which DFT may not use (12 atoms): 14 s on 4 vCPUs (AMD EPYC).", "r²SCAN single point, 8 runs (12 atoms): from 9 s (216 k-points, light settings) to 24 s (540 k-points) on 4 vCPUs (AMD EPYC), summing to 2.1 min.", "r²SCAN single point, 4 runs (24 atoms, spin-polarised, light settings): from 16 s to 24 s (both of those: 120 k-points) on 16 vCPUs (AMD EPYC), summing to 83 s.", "r²SCAN relaxation, 2 runs (12 atoms, 6 steps): 14 s (240 k-points) and 21 s (540 k-points) on 16 vCPUs (AMD EPYC).", "r²SCAN single point with band energies (12 atoms, 288 k-points, bands at 244 k-points): 19 s on 16 vCPUs (AMD EPYC).", "Together these used 46 vCPU-minutes."]}}